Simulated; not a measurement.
{"formula": "UV2Al20", "space_group": "Fd-3m", "property": "surface energy and work function", "of": {"face": "(1 1 1)", "terminations": ["3 Al, with 3 Al at 0.26 Å and U at 0.93 Å beneath it as cut", "6 Al, with 3 Al at 1.35 Å beneath it as cut"]}, "method": {"name": "r²SCAN on a slab", "program": "dft", "known_error": "In our r²SCAN tests on four faces of Fe and Ni, work functions were 0.25 to 1.0 eV too low, and Fe's mean surface energy matched measurement; other magnets' are untested."}, "notes": ["The slab was started in the crystal's magnetic order, and no other was tried at the face.", "Its f electrons can settle in other orbitals than the crystal's, which isn't checked directly. In our tests that moved a metal's surface energy by about 0.1 J/m², and made an oxide's far too high.", "The surface stress is rough: in our test on one face of a metal, it went from 0.8 to 1.9 N/m with the mesh and the thickness.", "The moments are sizes, for each element's outermost atoms, however deep those lie. Each is within a sphere whose radius is about 0.4 of its atom's shortest bond, so a change in that bond at the face changes the value by that alone.", "The slab's two sides differ, so its energy and stress are their means, and any pair of numbers is in the order of the terminations.", "The slab is bare and stoichiometric. A learned potential (PET-OMat) chose its cut and starting positions, from which r²SCAN relaxed it, with its middle held. A reconstruction may have been missed, and no other thickness was tried.", "The values leave out spin–orbit coupling.", "The remaining notes are on the crystal's structure and ground state.", "A partly filled 5f shell has several states in r²SCAN, and a calculation can end in one that is up to 0.1 eV per atom above the lowest, with another gap and another ranking of the magnetic orders. In our tests, r²SCAN's volumes for metals with moments on uranium ran from 4% too small to 7% too large.", "DFT can miss strong correlation in the 5f bands of uranium, so the real states at the Fermi level may be quite different.", "r²SCAN can give a metal moments that are too large, or that the real one lacks, and can choose the wrong order."], "caution": "Some of these results are doubtful; see the notes after them.", "values": {"mean_surface_energy_J_per_m2": 1.3, "work_function_eV": [4.22, 4.27], "mean_tensile_surface_stress_averaged_over_directions_N_per_m": 1.6, "outer_atoms_move_out_from_slab_middle_A": [{"Al": 0.17}, {"Al": -0.09}], "moment_within_spheres_of_topmost_atoms_μB": [{"U": 2.49}, {"U": 2.2}], "their_moment_within_spheres_in_the_crystal_μB": [{"U": 2.24}, {"U": 2.24}]}, "structure": {"origin_choice": 2, "cell": {"a": 14.365}, "sites": [["U", "8a", 0.125, 0.125, 0.125], ["V", "16d", 0.5, 0.5, 0.5], ["Al", "16c", 0, 0, 0], ["Al", "48f", 0.4877, 0.125, 0.125], ["Al", "96g", 0.0593, 0.0593, 0.3249]], "relaxed_in": "r²SCAN", "starting_structure": "a calculated one from the Materials Project", "slab": {"atoms": 92, "thickness_A": 16.6, "surface_cell": {"a": 10.16, "b": 10.16, "gamma": 120.0}}}, "ground_state": {"method": "r²SCAN", "program": "dft", "energy_above_hull_meV_per_atom": 0, "magnetic_order": "antiferromagnetic"}, "notes_on_the_results": {"notes": ["Those differ slightly, which adds to the error of any difference between the runs, and can by itself fail a check.", "The cut breaks 40.3 Al–Al (2.73 to 3.06 Å), 7.8 U–Al (3.11 to 3.17 Å) and 6.7 V–Al (2.55 to 2.79 Å) bonds per nm², for the two new faces together.", "Another cut of this face gives 1.22 J/m², as the mean of its two sides.", "The remaining notes are on the crystal's structure and ground state.", "The ground state's moments on uranium are the spins alone, without the orbital moments that spin–orbit coupling brings. The real moments on uranium, and their order, may be quite different, and in many such metals they vanish."]}, "run_times": {"this_property": ["The learned potential PET-OMat, first guess at the structure, which DFT may not use (46 atoms): 10 s on 4 vCPUs (AMD EPYC).", "The learned potential PET-OMat, screening and relaxations of candidate slabs, 5 runs: from 8 s (at most 96 atoms) to 3.0 min (at most 200 atoms, 5 faces) on 16 vCPUs, summing to 6.5 min.", "r²SCAN relaxation in a fixed cell, 5 runs (spin-polarised, cell with vacuum): from 3.0 min (92 atoms, 16 k-points, 5 steps) to 19 min (138 atoms, 12 k-points, 7 steps) on 16 vCPUs (Intel Xeon), summing to 48 min.", "r²SCAN single point, 7 runs (spin-polarised): from 1.9 min (92 atoms, 36 k-points, cell with vacuum) to 19 min (138 atoms, 24 k-points, cell with vacuum) on 16 vCPUs, summing to 65 min.", "r²SCAN relaxation in a fixed cell (92 atoms, 16 k-points, spin-polarised, cell with vacuum, 4 steps): 46 min on 16 vCPUs (Intel Xeon).", "r²SCAN single point (92 atoms, 36 k-points, spin-polarised, cell with vacuum): 78 min on 16 vCPUs (Intel Xeon).", "r²SCAN single point (46 atoms, 312 k-points, spin-polarised): 1.9 h on 32 vCPUs (Intel Xeon).", "r²SCAN single point, with its SCF unconverged (46 atoms, 312 k-points, spin-polarised): 96 min on 16 vCPUs (Intel Xeon).", "Together these used 152 vCPU-hours.", "These runs were for 6 cuts of its faces together."]}}